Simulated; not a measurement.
{"formula": "ScTaO4", "space_group": "P2/c", "property": "point defect", "of": {"defect": "O vacancy", "site": ["O", "4g", 0.2824, 0.3932, 0.0646]}, "method": {"name": "DD-RSH-CAM supercell at one k-point, with the atoms relaxed from where r²SCAN left them after a search in PBEsol, and corrected for its size, with r²SCAN's changes of energy in a larger supercell of 240 atoms", "program": "VASP 6.6.1, with our DFT code for the band gap and the permittivities, and pydefect 0.10.1 for the correction", "known_error": "Seven anion vacancies' levels were 0.2 eV from measured ones on average; those tests had no larger supercell and no relaxation in the hybrid."}, "notes": ["A charge more negative than −2 would be unusual for this defect, and isn't counted.", "An element's sites are numbered in the order in which the structure lists them.", "The remaining notes are on the crystal's structure and ground state.", "In a wide-gap oxide of Ti, V, Nb, Ta, Mo or W, the gap in r²SCAN is typically 0 to 15% below the measured edge of absorption, by our tests."], "caution": "Some of these results are doubtful; see the notes after them.", "structure": {"cell": {"a": 4.806, "b": 5.69, "c": 5.111, "beta": 91.41}, "sites": [["Sc", "2e", 0, 0.177, 0.25], ["Ta", "2f", 0.5, 0.6777, 0.25], ["O", "4g", 0.2358, 0.1159, 0.5944], ["O", "4g", 0.2824, 0.3932, 0.0646]], "relaxed_in": "r²SCAN", "starting_structure": "a calculated one from the Materials Project"}, "values": {"host_band_gap_eV": 7.08, "stable_charges": [2, 1, 0, -1], "further_charges_may_be_stable": true, "transition_levels": [{"charges": "+2/+1", "above_valence_band_eV": 4.53, "below_conduction_band_eV": 2.54}, {"charges": "+1/0", "above_valence_band_eV": 4.82, "below_conduction_band_eV": 2.26}, {"charges": "0/-1", "above_valence_band_eV": 5.97, "below_conduction_band_eV": 1.11}], "capture_of_a_carrier": {"charge_before": 1, "captures": "hole", "zero_phonon_line_eV": 4.53, "relaxation_energy_eV": 1.33, "mean_phonon_energy_meV": 57, "huang_rhys_factor": 23.1, "classical_barrier_to_nonradiative_capture_eV": 1.93, "emission_peak_if_radiative_eV": 3.2, "emission_width_at_300_K_eV": 0.73}}, "ground_state": {"method": "r²SCAN", "program": "our DFT code", "energy_above_hull_meV_per_atom": 0, "magnetic_order": "none"}, "notes_on_the_results": {"notes": ["Charges from +2 to −4 were calculated, in a supercell of 96 atoms whose images lie 11.2 Å apart. There, at one mean-value k-point, away from Γ, VASP relaxed 30 defect structures with PBEsol, and then, with r²SCAN, the best at each charge that the defect held. A relaxation stops, often at its first step in the second functional, once it is predicted to gain under 4 meV more in the first or 8 meV in the second, and that gain is counted. One that runs out of steps may have up to 50 meV left. The size correction (after Kumagai and Oba) uses a static permittivity of 19 to 28 by axis. Each of two sites of O had its own search through the charges. The numbers here are for the site O2, on which the defect costs least in r²SCAN, to within 0.1 eV, in mid-gap.", "VASP then relaxed the perfect cell and seven of the defect's structures in DD-RSH-CAM, on the same lattice. The perfect cell's atoms moved by up to 0.03 Å, which gained 0.24 eV, and the defect's structures were given the same moves beforehand. The valence-band top is the perfect cell's highest level, moved by r²SCAN's step from its k-point to the true top. The gap of 7.08 eV is DD-RSH-CAM's by our DFT code on r²SCAN's structure, plus the 0.08 eV by which relaxing widened it at the cell's k-point. These values leave out spin–orbit coupling, which hardly changes the ground state's gap. DD-RSH-CAM's share of exact exchange falls from 100% at short range to 22% at long range, which is the inverse of the crystal's electronic permittivity, and is half way between at 0.3 Å. Where a band edge is made of d levels whose shell isn't full, DD-RSH-CAM's gap can be far too wide: by 1 to 3 eV in the monoxides from MnO to NiO (Liu et al., 2020, J. Phys.: Condens. Matter 32, 015502). In our tests it is 0.7 eV too wide in TiO₂, whose shell is empty, and in LiCoO₂, whose cobalt has no moment, it is 6.5 eV where HSE06 gives 4.2.", "The study in r²SCAN has these doubts. At a charge of −3, but for the move of the conduction-band bottom to HSE06's, electrons are bound hardly more deeply than in the perfect crystal, if at all, and may lie on the host. So that charge isn't counted. Whether a charge more negative than −1 is stable isn't known, since that turns on an energy that this method can't give. The hybrid started only from its structures, so a level beside a charge of −3 isn't settled here either.", "At a charge of −2 it was run only without spin, between two states that have spin. So a lower state there may have been missed, and the level that skips it isn't settled.", "With r²SCAN, VASP also relaxed the states that are stable or nearly so in a larger supercell, of 240 atoms whose images lie 15.4 Å apart, and corrected them likewise. That changed their energies by −0.07 eV at +2, −0.02 eV at +1, −0.01 eV at 0, +0.01 eV at −1, +0.03 eV at −2, +0.08 eV at −3 and +0.14 eV at −4. DD-RSH-CAM wasn't run in that cell, and its energies at those charges are given the same changes.", "As the Fermi level rises through the gap, the defect's charge seems to go from +2 to +1, then 0, then −1, then −3, then −4. (+2/+1) lies 4.53 eV above the valence-band top and 2.54 eV below the conduction-band bottom. (+1/0) lies 4.82 eV above the valence-band top and 2.26 eV below the conduction-band bottom. (0/−1) lies 5.97 eV above the valence-band top and 1.11 eV below the conduction-band bottom. (−1/−3) isn't settled, and came out 6.06 eV above the valence-band top and 1.02 eV below the conduction-band bottom. It takes more than one electron at once (negative U), and there the charge −2 lies 0.11 eV higher. (−3/−4) isn't settled, and came out 6.24 eV above the valence-band top and 0.84 eV below the conduction-band bottom.", "Counting from the valence-band top, the study from r²SCAN's energies, in HSE06's gap of 5.8 eV, has (+2/+1) at 3.66 eV; (+1/0) at 3.99 eV; (0/−1) at 5.08 eV; (−1/−3) at 5.13 eV; (−3/−4) at 5.46 eV. That puts (+2/+1) 2.15 eV, (+1/0) 1.81 eV, (0/−1) 0.72 eV, (−1/−3) 0.67 eV and (−3/−4) 0.35 eV below HSE06's conduction-band bottom. Not all of that study's levels are settled.", "At a charge of +2, its 2 nearest Ta (at first 1.97 to 2.13 Å away) move about 0.25 Å outwards, and its nearest Sc (at first 2.09 Å away) moves about 0.35 Å outwards. At a charge of +1, with one unpaired electron and 42% of the atoms' spin on one Ta, its 2 nearest Ta (at first 1.97 to 2.13 Å away) move about 0.1 Å outwards, and its nearest Sc (at first 2.09 Å away) moves about 0.15 Å outwards. At a charge of 0, its 2 nearest Ta (at first 1.97 to 2.13 Å away) move by under 0.05 Å on average, and its nearest Sc (at first 2.09 Å away) moves about 0.05 Å outwards. At a charge of −1, with one unpaired electron and 75% of the atoms' spin on one Ta, its 2 nearest Ta (at first 1.97 to 2.13 Å away) move about 0.1 Å inwards, and its nearest Sc (at first 2.09 Å away) moves about 0.05 Å outwards. At a charge of −3, with one unpaired electron and 79% of the atoms' spin on two Ta, its 2 nearest Ta (at first 1.97 to 2.13 Å away) move about 0.3 Å inwards, and its nearest Sc (at first 2.09 Å away) moves about 0.05 Å inwards.", "The defect's own relaxation in DD-RSH-CAM gained 0.03 eV at +2, 0.03 eV at +1, 0.02 eV at 0, 0.10 eV at −1, 0.06 eV at −2, 0.07 eV at −3 and 0.09 eV at −4.", "At a charge of +1 the defect can capture a hole from the valence-band top, which frees 4.53 eV. The atoms then move, by 3.6 amu^½ Å in mass-weighted distance, and give 1.33 eV to phonons, so the emission peaks at 3.20 eV. Of that relaxation, 0.33 eV is the correction for the cell's size, mostly for the ions' polarisation beyond it. The motion and its forces are only those within the cell. By the forces that set off that motion, the phonons' mean energy is 57 meV, and so the Huang–Rhys factor is 23. That makes the band 0.65 eV wide at half its height in the cold, and 0.73 eV at 300 K. The two states' parabolas cross 1.9 eV up, which is the classical barrier to capture without light. Any error in DD-RSH-CAM's gap passes into these energies. Stiff modes rule the phonons' mean energy, so the Huang–Rhys factor is a lower bound. This hybrid's light wasn't checked against measurement.", "At a charge of −3 or −4 the defect has more electrons than its kind usually holds. The extra electrons may be trapped on the host's atoms beside it, and no run shows whether they would be lower if trapped far away.", "The levels on the other site are only for information, and are from r²SCAN's energies in the first supercell, counted from HSE06's valence-band top. On O1 it costs 0.09 eV more in mid-gap, and has (+2/+1) at 3.75 eV; (+1/0) at 4.28 eV; (0/−1) at 5.02 eV; (−1/−2) at 5.39 eV; (−2/−3) at 5.52 eV. Another site is within 0.1 eV of the cheapest somewhere in the gap, and its donor level may differ from the reported site's by over 0.25 eV, so the real crystal may have both sites' levels.", "The remaining notes are on the crystal's structure and ground state.", "Learned potentials relaxed some other structures of this formula and put them higher, and DFT didn't calculate them, so one may still be lower."]}, "run_times": {"this_property": ["Our DFT code, r²SCAN DFPT permittivity and Born charges with their ground state (12 atoms, 72 k-points, further k-points of its own for the field's response): 8 s on 16 vCPUs (AMD EPYC).", "Our DFT code, RPA@r²SCAN dielectric matrix at one q-point with its ground state (12 atoms, 4 k-points, 1,254 empty bands, 150 eV screening cutoff): 13 s on 16 vCPUs (AMD EPYC).", "Our DFT code, DD-RSH-CAM single point (12 atoms, 40 k-points): 27 s on 16 vCPUs (AMD EPYC).", "Our DFT code, DD-RSH-CAM's screened stand-in single point with band energies (12 atoms, 40 k-points, bands at 13 k-points): 79 s on 16 vCPUs (AMD EPYC).", "Our DFT code, r²SCAN single point (12 atoms, 72 k-points): 14 s on 4 vCPUs (AMD EPYC 7R43).", "Our DFT code, HSE06 single point with band energies (12 atoms, 40 k-points, bands at 13 k-points): 68 s on 16 vCPUs (AMD EPYC).", "Our DFT code, r²SCAN single point with band energies (12 atoms, 144 k-points, bands at 4 k-points): 10 s on 4 vCPUs (AMD EPYC).", "Our DFT code, r²SCAN DFPT Γ-point phonons, permittivity and Born charges with their ground state (12 atoms, 72 k-points, further k-points of its own for the field's response): 18 s on 16 vCPUs (AMD EPYC).", "pydefect, finite-size charge corrections, 52 runs: 2 to 4 s each on 4 vCPUs, summing to 2.3 min.", "Its runs, timed or not, include those on the perfect crystal, and the semilocal search for the defect's structures."]}}